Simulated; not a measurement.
{"formula": "Ca4Ir2Zn3", "space_group": "C2/m", "property": "orbital make-up of the electronic states", "method": {"name": "r²SCAN, with Löwdin's projections of the states", "program": "our DFT code", "known_error": "In our tests on 61 crystals, our DFT code and VASP agreed within 0.05 eV on a centre and 1 point on a share nine times in ten, but another choice of orbitals often changes a share by 10 to 60% of itself, and typically moves a centre by 0.1 eV, or by 0.3 for an early metal's d and 0.7 for a metal's p."}, "notes": ["Our DFT code projects the states on free atoms' orbitals, made orthogonal by Löwdin's method, and our own script averages over energy, so counts and shares are approximate.", "A shell's centre is the mean energy of the middle 80% of its filled states, over all its element's atoms, and its marks are the means around their 10% and 90% points. Its count includes its share of the bonds, so a formally empty shell has one too.", "In our tests against measurement (in arXiv:1505.05245 and arXiv:2007.11150), r²SCAN put the d states of Zn and Cd 1.6 to 3.2 eV too high.", "Energies are from the Fermi level, and states are counted down to −12 eV, or −17 for Zn 3d. A shell may have gaps between its marks, so its centre is a mean and needn't be a level. Weight in a distant band can pull a mark far out, and the centre too.", "Densities of states are of both spins, and are converged to about 5%, except beside narrow peaks and in dips. Those at the Fermi level are averaged over about 0.1 eV, so beside a steep edge they take in its tail.", "The empty d shell of Ca is projected on for the shares, and not for the counts.", "The d shell of Ca is wide enough to take in part of the neighbours' states, so its weight at the Fermi level can be too high.", "These states are calculated without spin–orbit coupling, which would split Ir 5d."], "caution": "Some of these results are doubtful; see the notes after them.", "structure": {"cell": {"a": 15.587, "b": 4.061, "c": 7.002, "beta": 108.92}, "sites": [["Ca", "4i", 0.2288, 0, 0.1786], ["Ca", "4i", 0.4258, 0, 0.6354], ["Ir", "4i", 0.4054, 0, 0.0546], ["Zn", "2a", 0, 0, 0], ["Zn", "4i", 0.0978, 0, 0.7358]], "relaxed_in": "r²SCAN", "starting_structure": "a calculated one from the Alexandria database"}, "values": {"filled_shells": {"Ir 5d": {"electrons_per_atom": 8.8, "centre_eV": -2.12, "lower_mark_eV": -3.7, "upper_mark_eV": -1.1}, "Zn 3d": {"electrons_per_atom": 10.0, "centre_eV": -7.14, "lower_mark_eV": -7.4, "upper_mark_eV": -6.9}}, "states_at_the_fermi_level_per_eV_per_atom": 0.45, "mean_states_per_eV_per_atom_in_ranges_from_the_fermi_level": {"−1.5 to 0 eV": 0.65, "−0.3 to 0 eV": 0.52, "0 to 0.3 eV": 0.45, "0 to 1.5 eV": 0.5}, "shares_at_the_fermi_level_percent": {"Ca 3d": 36, "Ir 5d": 16, "Zn 3d": 1, "the rest": 47}, "states_at_the_fermi_level_per_eV_per_atom_of_its_element": {"Ca 3d": 0.37, "Ir 5d": 0.33, "Zn 3d": 0.011}}, "ground_state": {"method": "r²SCAN", "program": "our DFT code", "energy_above_hull_meV_per_atom": 50, "magnetic_order": "none"}, "notes_on_the_results": {"notes": ["Within 1.5 eV of the Fermi level the density of states, per eV and atom and averaged over about 0.1 eV, is highest (1.39) at −1.35 eV. It stays above half of that from −1.53 to −1.18 eV, which reaches beyond those 1.5 eV. Within 1.5 eV of the Fermi level it is lowest (0.43) at +0.10 eV.", "The rest of the states lies in shells that aren't named, such as most elements' outer s, or in no orbital, as between the atoms. At the Fermi level it is so large that the named shells are a poor description. Most metals' empty p shells aren't projected on, so their neighbours' counts and shares take in part of that weight."]}, "run_times": {"this_property": ["Our DFT code, r²SCAN single point with density of states, 2 runs (9 atoms, 486 k-points, 2,890-point k-mesh for the density of states): 57 to 63 s each on 16 vCPUs (AMD EPYC).", "Of these, the runs added for the analysis of the shells (methods run: r²SCAN) used 15 vCPU-minutes.", "Of these, the runs added for the analysis of the Fermi level (methods run: r²SCAN) used 17 vCPU-minutes.", "A calculation may also rest on runs that weren't added for it."]}}